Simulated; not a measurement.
{"formula": "CdMnV2O7", "space_group": "C2", "property": "effective masses", "method": {"name": "r²SCAN+U without spin–orbit coupling or phonons, as the bare bands' conductivity masses, averaged over each edge's carriers at 300 K", "program": "The DFT code and BoltzTraP2 26.3.1"}, "notes": ["A carrier's mass is the harmonic mean over directions.", "The distance to the next band is the least at one k-point, among the states within 0.1 eV of the edge.", "The moments are held in their order, which a real crystal may have lost at 300 K. Another order, even of nearly the same energy, can halve or double a heavy mass.", "These masses can depend strongly on the U, and with the same U two codes differed by a quarter in one of our tests. Real carriers in such a crystal may hop as small polarons, which are left out.", "The remaining notes are on the crystal's structure and ground state.", "In our tests on oxides of divalent Mn or Ni, the gap in r²SCAN with a U was mostly too narrow, by up to 1.8 eV.", "r²SCAN+U can choose the wrong magnetic order, or give one to a crystal that really has none."], "caution": "Some of these results are doubtful; see the notes after them.", "values": {"electron_mass_mₑ": 3.3, "electron_masses_by_direction_mₑ": {"at 2° from [10−1]": 2.0, "at 21° from [101]": 3.6, "along b": 7.1}, "electron_density_of_states_mass_mₑ": 4.7, "effective_density_of_conduction_states_at_300_K_per_cm3": 2.5e+20, "distance_to_the_next_conduction_band_of_its_spin_eV": 0.08, "hole_mass_mₑ": 12, "hole_masses_by_direction_mₑ": {"at 19° from [101]": 7.8, "along b": 9.6, "along [10−1]": 45}, "hole_density_of_states_mass_mₑ": 14, "effective_density_of_valence_states_at_300_K_per_cm3": 1.3e+21, "distance_to_the_next_valence_band_of_its_spin_eV": 0.0}, "structure": {"cell": {"a": 6.913, "b": 8.828, "c": 4.96, "beta": 103.27}, "sites": [["Cd", "2a", 0, 0, 0], ["Mn", "2a", 0, 0.3853, 0], ["V", "4c", 0.2284, 0.7026, 0.4069], ["O", "2b", 0, 0.7295, 0.5], ["O", "4c", 0.1006, 0.1985, 0.284], ["O", "4c", 0.2161, 0.5393, 0.2262], ["O", "4c", 0.2471, 0.3553, 0.7945]], "relaxed_in": "r²SCAN+U (U = 1.7 eV on Mn and 1 eV on V)", "starting_structure": "a calculated one from the Open Quantum Materials Database"}, "ground_state": {"method": "r²SCAN+U", "program": "dft", "energy_above_hull_meV_per_atom": 1, "magnetic_order": "antiferromagnetic"}, "notes_on_the_results": {"notes": ["The magnetic cell is twice as large as the crystal's primitive cell. That folds the bands, so the next band can be the same one, brought from another wavevector."], "on_the_method": {"known_error": "We have no test on magnets or on bands as narrow as its electrons' and holes', whose masses depend strongly on the functional and the U, and whose real carriers often hop as small polarons."}}, "run_times": {"this_property": ["r²SCAN+U single point with band energies, 6 runs (22 atoms, 144 k-points, spin-polarised): from 19 s (bands at 59 k-points) to 6.4 min (bands at 320 k-points) on 16 vCPUs, summing to 14 min.", "BoltzTraP2, band interpolation and Boltzmann transport (22 atoms, 12 bands, 347 irreducible k-points): 7 s on 4 vCPUs (Intel Xeon).", "Together these used 3.7 vCPU-hours."]}}